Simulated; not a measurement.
{"formula": "Ta2VRu3", "space_group": "Cmmm", "property": "magnetic ground state among collinear orders", "method": {"name": "r²SCAN", "program": "dft", "known_error": "On metals of V to Ni other than oxides and halides in our tests, it told rightly whether a magnet has a net moment or is an antiferromagnet in 82 of 96, made strong magnets' net moments 14% too large on average, and gave moments to 13 of 22 that have no magnetic order. Its competing phases and elements may have used any of our builds. Put on one zero, their energies agreed within 0.13 meV per atom in nine of ten, but about one magnetic run in fifty ended in another state."}, "notes": ["The moments are spins alone, and a site's is that within a sphere whose radius is about 0.4 of its atom's shortest bond.", "The values with spin–orbit coupling rest on a further run, with no atom moved and the spins started along c. All the others leave it out.", "Plain r²SCAN's moments in the antiferromagnetic metals that we tested were about right where the measured ones are large, but 1 to 2 μB too high where those are about 2 μB or less. Plain r²SCAN also gives moments, small or large, to many metals that have no magnetic order."], "caution": "Some of these results are doubtful; see the notes after them.", "structure": {"cell": {"a": 4.405, "b": 13.69, "c": 2.986}, "sites": [["Ta", "4i", 0, 0.3299, 0], ["V", "2a", 0, 0, 0], ["Ru", "2c", 0.5, 0, 0.5], ["Ru", "4j", 0, 0.1496, 0.5]], "relaxed_in": "r²SCAN", "starting_structure": "a calculated one from the Alexandria database"}, "values": {"magnetic_order": "antiferromagnetic", "kind_of_order_is_decided_in_this_method": false, "net_moment_μB_per_formula_unit": 0.0, "site_moments_μB": {"V": [0.55, -0.55]}, "with_spin_orbit": {"sizes_of_spin_moments_μB": {"V": 0.48}}, "without_it_on_the_same_k_points": {"sizes_of_spin_moments_μB": {"V": 0.48}}, "list_of_orders": [{"order": "parallel spins", "energy_meV_per_magnetic_atom": 0}, {"order": "the ground state's order (spins opposed in none of the V–V pairs at 4.41 Å and all at 7.17 Å)", "energy_meV_per_magnetic_atom": 1.6}, {"order": "spins opposed in all of the V–V pairs at 4.41 Å and half at 7.17 Å", "energy_meV_per_magnetic_atom": 3.2}, {"order": "no moments", "energy_meV_per_magnetic_atom": 14.9}]}, "ground_state": {"method": "r²SCAN", "program": "dft", "energy_above_hull_meV_per_atom": 99}, "notes_on_the_results": {"notes": ["By their coarse meshes of k-points, the list's energies can be several meV off.", "The magnetic order is undecided, since the lowest states are too close to rank with confidence. One of them has a net moment of 0.6 μB per formula unit, and the values are for another. Spins are parallel out to 5.97 Å, and opposed in all of the V–V pairs at 7.19 Å and in none at 7.42 Å. The spins form alternating (010) layers, 6.8 Å apart.", "This is the lowest state found from ten collinear starts. The list's distances and energies, per V, are from rougher runs with fewer k-points, on the structure relaxed from parallel spins. With the two compared states relaxed and with the full k-points, this state lies 1.3 meV per V below parallel spins."]}}